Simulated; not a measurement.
{"formula": "Sb8Se9S3", "space_group": "P-1", "property": "point defect", "of": {"defect": "S vacancy", "site": ["S", "2i", 0.1834, 0.9383, 0.1169]}, "method": {"name": "r²SCAN+rVV10 supercell at one k-point, searched from several starting structures in PBEsol, corrected for its size, and set against HSE06's band edges", "program": "VASP 6.6.1, with our DFT code for the band edges and the permittivity, and pydefect 0.10.1 for the correction", "known_error": "Seven anion vacancies' levels were 0.6 eV from measured ones on average; formation energies were 0.5 eV off for Schottky and Frenkel pairs, nearly all in halides, and a like calculation of neutral oxygen vacancies was 0.8 eV off."}, "notes": ["Charges from +2 to −2 were calculated, in a supercell of 80 atoms whose images lie 12.6 Å apart. There, at one mean-value k-point, away from Γ, VASP relaxed 16 defect structures with PBEsol, and then, with r²SCAN+rVV10, the best at each charge that the defect held. A relaxation stops, often at its first step in the second functional, once it is predicted to gain under 4 meV more in the first or 8 meV in the second, and that gain is counted. One that runs out of steps may have up to 50 meV left. The size correction (after Kumagai and Oba) uses a static permittivity taken as 12 to 95 by axis. In our DFT code's perturbation theory with r²SCAN a polar vibration is too near zero in frequency to fix the permittivity, and that vibration is taken as real and very soft. Of three sites it is on the one that is lowest at a charge of +2, by 0.30 and 0.34 eV in PBEsol. Its other charges were started only there, and on another site its levels may differ.", "Only the nearest neighbours are listed, so longer bonds may be left out.", "The remaining notes are on the crystal's structure and ground state.", "Without spin–orbit coupling, a narrow gap in r²SCAN+rVV10 of a compound of Sb, Te, Hg or Tl can be too wide as well as too narrow."], "caution": "Some of these results are doubtful; see the notes after them.", "structure": {"cell": {"a": 7.898, "b": 11.54, "c": 12.559, "alpha": 90.37, "beta": 108.2, "gamma": 90.02}, "sites": [["Sb", "2i", 0.0493, 0.0288, 0.3581], ["Sb", "2i", 0.1053, 0.171, 0.9699], ["Sb", "2i", 0.1381, 0.6721, 0.5292], ["Sb", "2i", 0.1985, 0.5413, 0.1464], ["Sb", "2i", 0.3139, 0.4683, 0.8601], ["Sb", "2i", 0.3562, 0.3255, 0.4668], ["Sb", "2i", 0.3852, 0.8298, 0.0282], ["Sb", "2i", 0.4452, 0.9642, 0.6465], ["Se", "2i", 0.0241, 0.306, 0.7915], ["Se", "2i", 0.0596, 0.4459, 0.3689], ["Se", "2i", 0.098, 0.6306, 0.9469], ["Se", "2i", 0.2277, 0.8086, 0.7103], ["Se", "2i", 0.2669, 0.1867, 0.2876], ["Se", "2i", 0.3109, 0.0521, 0.8715], ["Se", "2i", 0.3503, 0.8682, 0.4486], ["Se", "2i", 0.4382, 0.5566, 0.6272], ["Se", "2i", 0.4806, 0.6962, 0.2111], ["S", "2i", 0.1478, 0.1194, 0.5452], ["S", "2i", 0.1834, 0.9383, 0.1169], ["S", "2i", 0.3996, 0.382, 0.0477]], "relaxed_in": "r²SCAN+rVV10", "starting_structure": "an ordered model of a disordered alloy, made by putting other elements into a structure from the Materials Project or the Crystallography Open Database and relaxing it with the learned potential PET-OMat"}, "values": {"host_band_gap_eV": 1.49, "stable_charges": [2, 0, -2], "further_charges_may_be_stable": true, "transition_levels": [{"charges": "+2/0", "above_valence_band_eV": 0.85, "below_conduction_band_eV": 0.64}, {"charges": "0/-2", "above_valence_band_eV": 1.04, "below_conduction_band_eV": 0.45}], "formation_energy_with_fermi_level_at_valence_band_top_eV": {"+2": -0.57, "+1": 0.34, "0": 1.13, "-1": 2.21, "-2": 3.2}, "formation_energy_with_fermi_level_in_mid_gap_eV": 0.92, "growth_for_these_energies": {"favours_the_defect": "most", "chemical_potentials_from_elements_at_0_K_eV": {"S": -0.53}, "in_equilibrium_with": ["elemental Sb", "solid Sb₂Se₃ from the Materials Project"]}, "opposite_growth": {"chemical_potentials_from_elements_at_0_K_eV": {"S": -0.06}, "in_equilibrium_with": ["solid Sb₂S₃ from the Materials Project", "solid SbSe₂ (structure by analogy)"], "adds_to_formation_energy_eV": 0.47}, "capture_of_a_carrier": {"charge_before": 0, "captures": "hole", "zero_phonon_line_eV": 0.79, "relaxation_energy_eV": 0.61, "mean_phonon_energy_meV": 8, "huang_rhys_factor": 78.4, "classical_barrier_to_nonradiative_capture_eV": 0.01, "emission_peak_if_radiative_eV": null, "emission_width_at_300_K_eV": null}}, "ground_state": {"method": "r²SCAN+rVV10", "program": "our DFT code", "energy_above_hull_meV_per_atom": 3, "magnetic_order": "none"}, "notes_on_the_results": {"notes": ["Aligned by the mean electrostatic potential, HSE06's valence-band top lies 0.20 eV below r²SCAN+rVV10's, and its conduction-band bottom 0.16 eV above r²SCAN+rVV10's, whose gap is 1.13 eV with the supercell's settings. These values leave out spin–orbit coupling, which narrows the ground state's gap by 0.05 eV. Unless it is said below, a deep level stays put while those edges move, so its depth changes by that edge's shift.", "The level (+2/0) takes more than one electron at once, but there the charge +1 lies 0.06 eV higher, so near that a negative U isn't shown. The level (0/−2) takes more than one electron at once, but there the charge −1 lies 0.05 eV higher, so near that a negative U isn't shown.", "At a charge of +2, its 2 nearest Sb (at first 2.53 Å away) move about 0.5 Å outwards. At a charge of 0, its 2 nearest Sb (at first 2.53 Å away) move about 0.15 Å inwards. At a charge of −2, one Sb atom nearby moves 1.2 Å towards the site, and then has 3 Se at 2.80 to 3.02 Å and 2 Sb at 3.17 to 3.36 Å.", "These energies put the crystal 3 meV per atom above its competing phases of other formulas, which is within the functional's error, so it is taken as level with them, which narrows the chemical potentials' range or fixes them.", "At a charge of 0 the defect can capture a hole from the valence-band top, which frees 0.79 eV. The atoms then move, by 9.5 amu^½ Å in mass-weighted distance, and give 0.61 eV to phonons, so the emission peaks at 0.18 eV. Of that relaxation, 0.08 eV is the correction for the cell's size, mostly for the ions' polarisation beyond it. The motion and its forces are only those within the cell. By the forces that set off that motion, the phonons' mean energy is 8 meV, and so the Huang–Rhys factor is 78. That makes the band 0.16 eV wide at half its height in the cold, and 0.42 eV at 300 K. The two states' parabolas cross 0.01 eV up, which is the classical barrier to capture without light. Any error in HSE06's gap passes into these energies. This capture is at the level (+1/0), 0.79 eV above the valence-band top and 0.70 eV below the conduction-band bottom. That isn't among the levels above, since the state at a charge of +1 misses being stable by 0.06 eV where it comes nearest. In that state, with one unpaired electron and 62% of the atoms' spin on one Sb, its 2 nearest Sb (at first 2.53 Å away) move by up to 0.4 Å outwards and 0.1 Å inwards. Stiff modes rule the phonons' mean energy, so the Huang–Rhys factor is a lower bound. By these energies so much of what the capture frees goes to phonons that it would hardly give light, so its peak and width are only for information. In our tests in GaN, this method's emission peaks were 0.15 to 0.9 eV too low.", "With the Fermi level less than 0.28 eV above the valence-band top its energy is below zero, so it would form until it had pushed the Fermi level back."]}, "run_times": {"this_property": ["Our DFT code, r²SCAN single point, 2 runs (40 atoms): 44 s (12 k-points) and 79 s (40 k-points) on 4 vCPUs.", "Our DFT code, r²SCAN single point with band energies, 4 runs (40 atoms): from 21 s (20 k-points, bands at 4 k-points) to 71 s (12 k-points, bands at 29 k-points) on 16 vCPUs, summing to 3.0 min.", "Our DFT code, r²SCAN single point with band energies (40 atoms, 12 k-points, bands at 15 k-points): 45 s on 4 vCPUs (AMD EPYC 9R45).", "Our DFT code, HSE06 single point with band energies (40 atoms, 6 k-points, bands at 4 k-points): 9.2 min on 32 vCPUs (AMD EPYC).", "Our DFT code, r²SCAN DFPT Γ-point phonons, permittivity and Born charges with their ground state (40 atoms, 24 k-points, further k-points of its own for the field's response): 30 min on 16 vCPUs (AMD EPYC).", "Our DFT code, r²SCAN DFPT Γ-point phonons with their ground state (40 atoms, 84 k-points): 38 min on 16 vCPUs (AMD EPYC).", "pydefect, finite-size charge corrections, 21 runs: 2 to 7 s each on 4 vCPUs, summing to 64 s.", "Its runs, timed or not, include those on the perfect crystal, and any on an element, but not those behind its hull of competing phases."]}}